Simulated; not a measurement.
{"formula": "Sc3Mg3Pd2", "space_group": "P-62m", "property": "optical response and colour of a metal", "method": {"name": "r²SCAN", "program": "dft", "known_error": "In our tests on 21 metals, its reflectance near 633 nm missed the measured one by 4 percentage points in the median, but by 19 to 28 in copper, TiN and AuAl₂, and in an earlier test by 38 in VN."}, "notes": ["The spectrum is that of independent particles, without local fields or spin–orbit coupling. The free electrons' damping isn't calculated, but taken as 0.1 eV. The transitions between bands are smeared by 0.1 eV, and their lifetimes, which would smooth peaks and dips, are left out.", "A reflectance is a flat surface's at normal incidence, and the colour is that of its mirror reflection in daylight. They and ε are means over polarisations. The film is free-standing and has that mean ε, and the sunlight is AM1.5G. The sphere is far smaller than the wavelength, and a value for a range is a mean over photon energy.", "The lowest plasmon is taken as the first energy at which ε₁ rises through zero with an ε₂ under 2, or under 5 if that zero is sharp. The strongest peak of energy loss can lie far higher. Over 8 eV ε₁ often grazes zero, so the plasmon can be many eV wide, and another zero could have counted. Its energy hasn't been tested against measurement."], "values": {"unscreened_plasma_energy_of_free_electrons_eV": 3.39, "polarisation_of_plasmon_and_onset": "none, as they are those of the mean ε", "lowest_plasmon_eV": 11.75, "interband_onset_eV": null, "reflectance_percent": {"450 nm": 51, "550 nm": 61, "633 nm": 66, "650 nm": 66}, "permittivity_at_633_nm": {"ε1": -10, "ε2": 14}, "interband_ε2": {"0.5 eV": 95, "0.75 eV": 76, "1 eV": 41, "1.25 eV": 28, "1.5 eV": 24, "2 eV": 14, "3 eV": 7.6, "5 eV": 6.1}, "plasmonic_quality_−ε1/ε2_at_633_nm": 0.7, "colour_CIELAB": {"L*": 83, "a*": 0, "b*": 9, "C*": 9}, "sunlight_absorbed_by_an_opaque_piece_percent": 34, "daylight_through_a_10_nm_film_percent": 34, "width_of_hyperbolic_range_eV": 0.0, "absorption_of_a_small_sphere_in_water_um2_per_um3": {"400 to 700 nm": 26, "700 to 1350 nm": 4.7}, "mean_interband_ε2_from_800_to_2500_nm": 51}, "structure": {"cell": {"a": 7.553, "c": 3.333}, "sites": [["Sc", "3f", 0.4272, 0, 0], ["Mg", "3g", 0.7694, 0, 0.5], ["Pd", "2d", "1/3", "2/3", 0.5]], "relaxed_in": "r²SCAN", "starting_structure": "a calculated one from the Alexandria database"}, "ground_state": {"method": "r²SCAN", "program": "dft", "energy_above_hull_meV_per_atom": 6, "magnetic_order": "none"}, "notes_on_the_results": {"notes": ["The free electrons' plasma energy is 3.39 eV (3.4 across c and 3.5 along c). The mean ε₁ first rises through zero at 3.64 eV, but with an ε₂ of 6.9 that is too damped to count as a plasmon. The lowest zero that is sharp, or has little loss, is the plasmon at 11.75 eV.", "Up to 8 eV, the mean ε₂ of the transitions between bands has a local peak of 9.0 at 4.0 eV. It is already over 1 at 0.3 eV, the lowest energy that is looked at, so no onset is given. A clear window, in which it stays under 1 just above the plasmon, is looked for only where the plasmon lies under 5 eV.", "At 633 nm, depending on the polarisation, it reflects 64% across c and 70% along c, a contrast of 6 points.", "Between 0.5 and 5 eV, a small sphere of it in water absorbs with its most prominent peak at 3.32 eV, where its cross-section for each volume is 49 μm² per μm³ and ε is −1.6 + 5.8i for the polarisation that absorbs most. By 5 eV that cross-section has risen further, to 83. The sphere's plasmon needs ε₁ near −3.5 and a small ε₂.", "From 3.56 eV to 4.00 eV, ε₁ is negative for one polarisation and positive for another, and that is the widest of several such stretches. But to count as hyperbolic it has to be larger in size than ε₂ in both, and no such range is 0.05 eV wide. Within that stretch it comes nearest at 3.80 eV, where ε is 1.7 + 7.7i across c and −2.1 + 9.6i along c."]}, "run_times": {"this_property": ["r²SCAN single point with independent-particle optics (8 atoms, 468 k-points, 73 empty bands): 16 min on 4 vCPUs (AMD EPYC)."]}}